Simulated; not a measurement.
{"material": "amorphous AlN on 3C-SiC", "family": "amorphous insulators on silicon, germanium and other cubic channels", "design": {"channel": "3C-SiC", "host": "Al", "guest": null, "share": 0.4, "nitrogen": 1}, "what": "one periodic stack of amorphous AlN and 3C-SiC(001), with two interfaces", "formula": "Al62C60N74O2Si70", "method": "A stack is periodic, with two abrupt interfaces on 3C-SiC(001), and has no native oxide, interlayer, hydrogen or fixed charge. Both of the channel's faces end in Si. The insulator has just enough extra anions to take the electrons of the faces' cut bonds. The insulator was melted and quenched between the faces by the learned potential PET-MAD, with every mass set to 25 u, under restraints that keep the channel whole, its back bonds free of anions, the anions apart and the film unpolarised. Then r²SCAN relaxed it for up to about eight steps at one k-point, with the channel's inner planes held, and lined up the two sides by the potentials at their atoms. The insulator's edges are medians over 6 cells of the glass alone, which PET-MAD quenched and r²SCAN relaxed. They are from PBE0 with 1/ε∞ of exact exchange, in one snapshot of PET-MAD's zero-point and 300 K vibrations. The channel's edges are HSE06's at r²SCAN's lattice, with the valence edge raised as spin–orbit coupling raises r²SCAN's. The code is our DFT code, but for the channel's lattice and spin–orbit shift and the glass's ε∞, which are VASP's.", "check_against_measurements": {"summary": "This method failed its check, against internal photoemission from one group on 12 channels and photoemission from seven groups on silicon. Between channels, a change in the insulator's conduction edge over the channel's valence edge was 0.68 eV off (root mean square), where 0.5 was allowed and predicting no change gives 0.70. A change of insulator was 0.69 eV off for electrons, against 0.64, and 0.87 for holes, against 0.92. Without silica, both were about twice as far off as predicting no change. Against internal photoemission, the conduction edges of insulators other than silica lay 0.5 eV too low on silicon, on average, and 0.5 eV too high on germanium. Barriers for holes were 0.7 eV too high on average, and Al₂O₃'s and HfO₂'s on silicon 0.9 to 2.3 eV too high. Nine of the alloy channels weren't compared, SiGe among them. The channel's gap, which the barrier for electrons subtracts, is unchecked, as are the density, the permittivity and the bonds.", "properties": {}}, "caveats": ["The potential feels no long-range field, and it sets where the ions near the interface end up, and so the interface's dipole. Melting eight pairs again in r²SCAN moved their mean barriers by up to 0.7 eV, and the standard errors leave that out.", "A stack has a gap if r²SCAN gives it over 0.3 eV at its one k-point. The others are averaged in, and the mean is unsound if they are the majority.", "By our own rule, a cell is partly crystallised if its cations' strongest Bragg peak is over half a perfect crystal's. Glassy ones have 0.15 to 0.4 of it, and some lie between.", "The hybrid's gaps of these glasses can miss those of real films by about 2 eV either way. Silica's is 9.9 eV against a measured 8.9 (Afanas'ev and Stesmans, 2000)."], "this_stack": {"electron_barrier_ev": 2.348, "hole_barrier_ev": -0.931, "r2scan_gap_at_one_k_point_ev": 0.187}, "mean_of_all_stacks": {"electron_barrier_ev": 1.843, "hole_barrier_ev": -0.426, "percent_with_a_gap": 70.0}, "partly_crystallised": false, "strongest_bragg_peak_of_the_cations": 0.276, "mean_atom_of_the_channel_faces": {"bonds_to_insulator_anions": 2.0, "bonds_to_insulator_cations": 0.0, "bonds_along_the_face": 0.0, "share_with_under_four_bonds": 0.0}, "largest_force_left_ev_angstrom": 0.017, "quench_ps": 13.8, "structure_from_learned_potential": {"lattice_angstrom": [[8.708, 4.354, 0.0], [-4.354, 8.708, 0.0], [0.0, 0.0, 31.504]], "sites_fractional": [["Si", 0.0141, 0.9994, 0.4163], ["Si", 0.3131, 0.0976, 0.4149], ["Si", 0.2192, 0.4022, 0.4156], ["Si", 0.5087, 0.4978, 0.4171], ["Si", 0.4053, 0.7989, 0.4162], ["Si", 0.7011, 0.8955, 0.4159], ["Si", 0.6051, 0.1974, 0.4139], ["Si", 0.9122, 0.2981, 0.4157], ["Si", 0.8034, 0.5974, 0.4166], ["Si", 0.1144, 0.7026, 0.4167], ["C", 0.258, 0.2503, 0.3807], ["C", 0.356, 0.9477, 0.3804], ["C", 0.4559, 0.6481, 0.3818], ["C", 0.557, 0.3492, 0.3805], ["C", 0.6583, 0.0473, 0.3809], ["C", 0.7551, 0.7476, 0.382], ["C", 0.8588, 0.4488, 0.382], ["C", 0.9559, 0.148, 0.3817], ["C", 0.055, 0.8488, 0.3817], ["C", 0.1569, 0.5505, 0.3818], ["Si", 0.1057, 0.201, 0.346], ["Si", 0.2041, 0.9003, 0.3458], ["Si", 0.3051, 0.6006, 0.3462], ["Si", 0.4049, 0.3008, 0.3456], ["Si", 0.5033, 0.9995, 0.3456], ["Si", 0.602, 0.6992, 0.3462], ["Si", 0.7044, 0.4003, 0.346], ["Si", 0.8044, 0.0999, 0.3457], ["Si", 0.9033, 0.8, 0.3463], ["Si", 0.0057, 0.5007, 0.3462], ["C", 0.15, 0.05, 0.311], ["C", 0.45, 0.15, 0.311], ["C", 0.35, 0.45, 0.311], ["C", 0.65, 0.55, 0.311], ["C", 0.55, 0.85, 0.311], ["C", 0.85, 0.95, 0.311], ["C", 0.75, 0.25, 0.311], ["C", 0.05, 0.35, 0.311], ["C", 0.95, 0.65, 0.311], ["C", 0.25, 0.75, 0.311], ["Si", 0.0, 0.0, 0.2764], ["Si", 0.3, 0.1, 0.2764], ["Si", 0.2, 0.4, 0.2764], ["Si", 0.5, 0.5, 0.2764], ["Si", 0.4, 0.8, 0.2764], ["Si", 0.7, 0.9, 0.2764], ["Si", 0.6, 0.2, 0.2764], ["Si", 0.9, 0.3, 0.2764], ["Si", 0.8, 0.6, 0.2764], ["Si", 0.1, 0.7, 0.2764], ["C", 0.25, 0.25, 0.2419], ["C", 0.35, 0.95, 0.2419], ["C", 0.45, 0.65, 0.2419], ["C", 0.55, 0.35, 0.2419], ["C", 0.65, 0.05, 0.2419], ["C", 0.75, 0.75, 0.2419], ["C", 0.85, 0.45, 0.2419], ["C", 0.95, 0.15, 0.2419], ["C", 0.05, 0.85, 0.2419], ["C", 0.15, 0.55, 0.2419], ["Si", 0.1, 0.2, 0.2073], ["Si", 0.2, 0.9, 0.2073], ["Si", 0.3, 0.6, 0.2073], ["Si", 0.4, 0.3, 0.2073], ["Si", 0.5, 1.0, 0.2073], ["Si", 0.6, 0.7, 0.2073], ["Si", 0.7, 0.4, 0.2073], ["Si", 0.8, 0.1, 0.2073], ["Si", 0.9, 0.8, 0.2073], ["Si", 1.0, 0.5, 0.2073], ["C", 0.15, 0.05, 0.1728], ["C", 0.45, 0.15, 0.1728], ["C", 0.35, 0.45, 0.1728], ["C", 0.65, 0.55, 0.1728], ["C", 0.55, 0.85, 0.1728], ["C", 0.85, 0.95, 0.1728], ["C", 0.75, 0.25, 0.1728], ["C", 0.05, 0.35, 0.1728], ["C", 0.95, 0.65, 0.1728], ["C", 0.25, 0.75, 0.1728], ["Si", 0.0, 0.0, 0.1382], ["Si", 0.3, 0.1, 0.1382], ["Si", 0.2, 0.4, 0.1382], ["Si", 0.5, 0.5, 0.1382], ["Si", 0.4, 0.8, 0.1382], ["Si", 0.7, 0.9, 0.1382], ["Si", 0.6, 0.2, 0.1382], ["Si", 0.9, 0.3, 0.1382], ["Si", 0.8, 0.6, 0.1382], ["Si", 0.1, 0.7, 0.1382], ["C", 0.25, 0.25, 0.1037], ["C", 0.35, 0.95, 0.1037], ["C", 0.45, 0.65, 0.1037], ["C", 0.55, 0.35, 0.1037], ["C", 0.65, 0.05, 0.1037], ["C", 0.75, 0.75, 0.1037], ["C", 0.85, 0.45, 0.1037], ["C", 0.95, 0.15, 0.1037], ["C", 0.05, 0.85, 0.1037], ["C", 0.15, 0.55, 0.1037], ["Si", 0.0974, 0.2025, 0.0693], ["Si", 0.1973, 0.9032, 0.0695], ["Si", 0.2974, 0.6024, 0.0696], ["Si", 0.3974, 0.3024, 0.0693], ["Si", 0.4978, 0.0033, 0.0694], ["Si", 0.5978, 0.7034, 0.0697], ["Si", 0.6979, 0.4025, 0.0695], ["Si", 0.7981, 0.1029, 0.0693], ["Si", 0.8979, 0.8031, 0.0697], ["Si", 0.9975, 0.5023, 0.0696], ["C", 0.1441, 0.0525, 0.034], ["C", 0.4441, 0.1529, 0.0338], ["C", 0.3429, 0.4531, 0.0341], ["C", 0.6441, 0.5542, 0.0348], ["C", 0.5452, 0.8538, 0.0343], ["C", 0.8459, 0.9523, 0.0343], ["C", 0.7455, 0.2533, 0.0342], ["C", 0.0438, 0.3533, 0.0341], ["C", 0.9442, 0.6531, 0.0348], ["C", 0.2438, 0.753, 0.0346], ["Si", 0.9924, 0.0055, 0.9998], ["Si", 0.2914, 0.1049, 0.0001], ["Si", 0.1908, 0.404, 0.0002], ["Si", 0.4924, 0.5052, 0.0013], ["Si", 0.392, 0.8054, 0.0014], ["Si", 0.6949, 0.9052, 0.0007], ["Si", 0.5939, 0.2052, 0.0005], ["Si", 0.8933, 0.3049, 0.9997], ["Si", 0.7927, 0.6049, 0.0013], ["Si", 0.0914, 0.7048, 0.0012], ["N", 0.0705, 0.8199, 0.5227], ["Al", 0.0248, 0.5012, 0.4843], ["Al", 0.8901, 0.8059, 0.9278], ["Al", 0.8503, 0.843, 0.7853], ["Al", 0.6429, 0.0821, 0.7819], ["Al", 0.686, 0.4125, 0.9302], ["N", 0.9328, 0.1729, 0.8287], ["N", 0.2251, 0.7531, 0.8968], ["Al", 0.4026, 0.2384, 0.7886], ["N", 0.7063, 0.7166, 0.6636], ["N", 0.5954, 0.2275, 0.5997], ["Al", 0.0905, 0.2086, 0.9245], ["N", 0.4578, 0.2847, 0.6906], ["N", 0.3429, 0.4609, 0.904], ["Al", 0.8057, 0.6002, 0.5532], ["Al", 0.3204, 0.7461, 0.6952], ["Al", 0.6513, 0.6675, 0.7182], ["Al", 0.7693, 0.0491, 0.6968], ["N", 0.6935, 0.2549, 0.7654], ["N", 0.7796, 0.264, 0.6795], ["N", 0.9265, 0.6563, 0.8943], ["N", 0.8056, 0.012, 0.7554], ["N", 0.857, 0.9435, 0.4491], ["N", 0.645, 0.0544, 0.5179], ["Al", 0.987, 0.0152, 0.8556], ["Al", 0.3932, 0.4423, 0.719], ["N", 0.7345, 0.2655, 0.8991], ["Al", 0.0835, 0.9675, 0.6859], ["N", 0.3381, 0.9527, 0.9697], ["Al", 0.8061, 0.0918, 0.4852], ["Al", 0.5305, 0.7365, 0.7907], ["Al", 0.1413, 0.1933, 0.4818], ["N", 0.2602, 0.7531, 0.4462], ["N", 0.3649, 0.4455, 0.4465], ["Al", 0.7626, 0.6191, 0.8576], ["N", 0.0399, 0.8513, 0.9695], ["N", 0.9693, 0.3637, 0.7523], ["Al", 0.0644, 0.7728, 0.5822], ["N", 0.8671, 0.1797, 0.5916], ["N", 0.5273, 0.8529, 0.9007], ["N", 0.394, 0.8093, 0.6387], ["N", 0.8274, 0.9538, 0.8997], ["N", 0.1177, 0.7761, 0.6909], ["N", 0.1854, 0.5417, 0.5133], ["N", 0.3291, 0.1505, 0.6228], ["N", 0.7415, 0.7538, 0.9696], ["N", 0.5835, 0.0181, 0.6795], ["N", 0.4471, 0.1611, 0.9056], ["N", 0.6629, 0.9114, 0.595], ["Al", 0.2874, 0.9696, 0.6302], ["Al", 0.9847, 0.5099, 0.9271], ["N", 0.1625, 0.0554, 0.4433], ["Al", 0.6419, 0.4095, 0.7924], ["Al", 0.1883, 0.4909, 0.5705], ["N", 0.9828, 0.1377, 0.5123], ["N", 0.3066, 0.2207, 0.516], ["Al", 0.9026, 0.7901, 0.4886], ["N", 0.379, 0.4407, 0.5688], ["Al", 0.0643, 0.7005, 0.8473], ["Al", 0.3449, 0.4235, 0.5054], ["Al", 0.135, 0.4181, 0.7773], ["N", 0.1847, 0.6445, 0.603], ["N", 0.7624, 0.246, 0.4485], ["Al", 0.4481, 0.9779, 0.7227], ["Al", 0.8837, 0.3221, 0.8594], ["Al", 0.4533, 0.5007, 0.8595], ["Al", 0.3832, 0.7838, 0.8671], ["N", 0.8976, 0.9301, 0.6716], ["Al", 0.279, 0.6049, 0.9301], ["O", 0.5547, 0.8485, 0.4405], ["N", 0.957, 0.5284, 0.6704], ["Al", 0.046, 0.1677, 0.6173], ["Al", 0.8172, 0.8481, 0.6239], ["Al", 0.6343, 0.3222, 0.714], ["Al", 0.908, 0.5341, 0.7792], ["N", 0.0686, 0.3487, 0.448], ["N", 0.1122, 0.9723, 0.5989], ["Al", 0.364, 0.7016, 0.591], ["N", 0.5435, 0.3581, 0.9713], ["N", 0.2867, 0.3387, 0.7579], ["Al", 0.8782, 0.202, 0.7743], ["Al", 0.6794, 0.9084, 0.8632], ["N", 0.8988, 0.7033, 0.5966], ["Al", 0.757, 0.2993, 0.6217], ["N", 0.4389, 0.657, 0.9709], ["N", 0.1365, 0.5569, 0.9697], ["N", 0.9396, 0.1546, 0.9697], ["N", 0.9604, 0.6484, 0.4485], ["N", 0.4202, 0.6577, 0.8287], ["Al", 0.4866, 0.0079, 0.9314], ["Al", 0.574, 0.858, 0.6455], ["Al", 0.2523, 0.7328, 0.5048], ["N", 0.662, 0.5359, 0.4452], ["Al", 0.4921, 0.1673, 0.4995], ["N", 0.8394, 0.4591, 0.97], ["Al", 0.5764, 0.2106, 0.8665], ["N", 0.8344, 0.6888, 0.7475], ["Al", 0.9485, 0.2884, 0.5494], ["N", 0.6436, 0.0539, 0.9702], ["N", 0.0158, 0.3555, 0.9009], ["N", 0.5024, 0.3446, 0.8291], ["N", 0.699, 0.7708, 0.8226], ["N", 0.6387, 0.0645, 0.8383], ["N", 0.2756, 0.0028, 0.6941], ["Al", 0.6027, 0.8484, 0.5361], ["Al", 0.1354, 0.6016, 0.6609], ["Al", 0.295, 0.2557, 0.5756], ["N", 0.8749, 0.4442, 0.5186], ["N", 0.1143, 0.0471, 0.8994], ["N", 0.0726, 0.5587, 0.8093], ["Al", 0.2709, 0.1976, 0.6845], ["N", 0.6295, 0.5598, 0.8981], ["N", 0.238, 0.2547, 0.9697], ["Al", 0.7909, 0.1114, 0.9282], ["N", 0.0772, 0.1984, 0.6751], ["Al", 0.1825, 0.9077, 0.9276], ["N", 0.7931, 0.4684, 0.8241], ["Al", 0.3846, 0.3079, 0.931], ["Al", 0.5855, 0.7035, 0.9316], ["Al", 0.6956, 0.087, 0.575], ["Al", 0.8131, 0.5839, 0.6351], ["Al", 0.5607, 0.3923, 0.5726], ["N", 0.4128, 0.7737, 0.5391], ["Al", 0.9299, 0.7346, 0.6985], ["N", 0.1097, 0.3183, 0.5813], ["Al", 0.9562, 0.3445, 0.6937], ["Al", 0.7175, 0.405, 0.4837], ["N", 0.4643, 0.1443, 0.4429], ["N", 0.2924, 0.5614, 0.6901], ["N", 0.5816, 0.4991, 0.7398], ["O", 0.5717, 0.3464, 0.5141], ["Al", 0.5048, 0.1683, 0.6466], ["N", 0.9929, 0.8571, 0.8245], ["N", 0.7499, 0.7406, 0.5183], ["N", 0.4896, 0.7848, 0.7342], ["N", 0.4568, 0.0701, 0.7723], ["Al", 0.0698, 0.9971, 0.5413], ["N", 0.7189, 0.4781, 0.5955]]}, "structure_after_r2scan": {"lattice_angstrom": [[8.708, 4.354, 0.0], [-4.354, 8.708, 0.0], [0.0, 0.0, 31.504]], "sites_fractional": [["Si", 0.0113, 0.9978, 0.4155], ["Si", 0.3116, 0.0965, 0.4142], ["Si", 0.2172, 0.4011, 0.415], ["Si", 0.5072, 0.496, 0.4163], ["Si", 0.4032, 0.7973, 0.4156], ["Si", 0.7008, 0.8941, 0.4151], ["Si", 0.6044, 0.1958, 0.4133], ["Si", 0.9103, 0.2965, 0.4151], ["Si", 0.8027, 0.596, 0.416], ["Si", 0.1128, 0.7015, 0.4163], ["C", 0.2569, 0.2498, 0.38], ["C", 0.3549, 0.9466, 0.3798], ["C", 0.4548, 0.647, 0.3811], ["C", 0.5561, 0.3477, 0.3798], ["C", 0.6577, 0.0461, 0.3802], ["C", 0.7546, 0.7464, 0.3813], ["C", 0.8579, 0.4476, 0.3813], ["C", 0.954, 0.1471, 0.3809], ["C", 0.0535, 0.8475, 0.381], ["C", 0.1554, 0.5497, 0.3812], ["Si", 0.1046, 0.2004, 0.3462], ["Si", 0.203, 0.8999, 0.346], ["Si", 0.304, 0.6001, 0.3463], ["Si", 0.4042, 0.3003, 0.3456], ["Si", 0.5029, 0.999, 0.3458], ["Si", 0.6016, 0.6989, 0.3463], ["Si", 0.7038, 0.3999, 0.3461], ["Si", 0.8036, 0.0996, 0.3457], ["Si", 0.9027, 0.7993, 0.3463], ["Si", 0.0049, 0.5002, 0.3463], ["C", 0.15, 0.05, 0.311], ["C", 0.45, 0.15, 0.311], ["C", 0.35, 0.45, 0.311], ["C", 0.65, 0.55, 0.311], ["C", 0.55, 0.85, 0.311], ["C", 0.85, 0.95, 0.311], ["C", 0.75, 0.25, 0.311], ["C", 0.05, 0.35, 0.311], ["C", 0.95, 0.65, 0.311], ["C", 0.25, 0.75, 0.311], ["Si", 0.0, 0.0, 0.2764], ["Si", 0.3, 0.1, 0.2764], ["Si", 0.2, 0.4, 0.2764], ["Si", 0.5, 0.5, 0.2764], ["Si", 0.4, 0.8, 0.2764], ["Si", 0.7, 0.9, 0.2764], ["Si", 0.6, 0.2, 0.2764], ["Si", 0.9, 0.3, 0.2764], ["Si", 0.8, 0.6, 0.2764], ["Si", 0.1, 0.7, 0.2764], ["C", 0.25, 0.25, 0.2419], ["C", 0.35, 0.95, 0.2419], ["C", 0.45, 0.65, 0.2419], ["C", 0.55, 0.35, 0.2419], ["C", 0.65, 0.05, 0.2419], ["C", 0.75, 0.75, 0.2419], ["C", 0.85, 0.45, 0.2419], ["C", 0.95, 0.15, 0.2419], ["C", 0.05, 0.85, 0.2419], ["C", 0.15, 0.55, 0.2419], ["Si", 0.1, 0.2, 0.2073], ["Si", 0.2, 0.9, 0.2073], ["Si", 0.3, 0.6, 0.2073], ["Si", 0.4, 0.3, 0.2073], ["Si", 0.5, 1.0, 0.2073], ["Si", 0.6, 0.7, 0.2073], ["Si", 0.7, 0.4, 0.2073], ["Si", 0.8, 0.1, 0.2073], ["Si", 0.9, 0.8, 0.2073], ["Si", 1.0, 0.5, 0.2073], ["C", 0.15, 0.05, 0.1728], ["C", 0.45, 0.15, 0.1728], ["C", 0.35, 0.45, 0.1728], ["C", 0.65, 0.55, 0.1728], ["C", 0.55, 0.85, 0.1728], ["C", 0.85, 0.95, 0.1728], ["C", 0.75, 0.25, 0.1728], ["C", 0.05, 0.35, 0.1728], ["C", 0.95, 0.65, 0.1728], ["C", 0.25, 0.75, 0.1728], ["Si", 0.0, 0.0, 0.1382], ["Si", 0.3, 0.1, 0.1382], ["Si", 0.2, 0.4, 0.1382], ["Si", 0.5, 0.5, 0.1382], ["Si", 0.4, 0.8, 0.1382], ["Si", 0.7, 0.9, 0.1382], ["Si", 0.6, 0.2, 0.1382], ["Si", 0.9, 0.3, 0.1382], ["Si", 0.8, 0.6, 0.1382], ["Si", 0.1, 0.7, 0.1382], ["C", 0.25, 0.25, 0.1037], ["C", 0.35, 0.95, 0.1037], ["C", 0.45, 0.65, 0.1037], ["C", 0.55, 0.35, 0.1037], ["C", 0.65, 0.05, 0.1037], ["C", 0.75, 0.75, 0.1037], ["C", 0.85, 0.45, 0.1037], ["C", 0.95, 0.15, 0.1037], ["C", 0.05, 0.85, 0.1037], ["C", 0.15, 0.55, 0.1037], ["Si", 0.0974, 0.2021, 0.0687], ["Si", 0.1973, 0.9028, 0.069], ["Si", 0.2974, 0.6021, 0.0692], ["Si", 0.3974, 0.302, 0.0688], ["Si", 0.498, 0.0029, 0.0689], ["Si", 0.5979, 0.703, 0.0693], ["Si", 0.698, 0.402, 0.069], ["Si", 0.7983, 0.1024, 0.0688], ["Si", 0.898, 0.8025, 0.0693], ["Si", 0.9976, 0.5018, 0.0691], ["C", 0.144, 0.052, 0.0334], ["C", 0.4443, 0.1524, 0.0333], ["C", 0.3427, 0.4525, 0.0337], ["C", 0.6442, 0.5538, 0.0345], ["C", 0.5456, 0.8532, 0.0339], ["C", 0.8462, 0.9515, 0.0339], ["C", 0.7455, 0.2527, 0.0336], ["C", 0.0435, 0.3528, 0.0336], ["C", 0.9443, 0.6525, 0.0345], ["C", 0.2439, 0.7523, 0.0343], ["Si", 0.9923, 0.0044, 0.9988], ["Si", 0.2916, 0.1042, 0.9992], ["Si", 0.1902, 0.4034, 0.9994], ["Si", 0.4924, 0.5044, 0.0007], ["Si", 0.3922, 0.8047, 0.0007], ["Si", 0.6955, 0.9041, 0.9998], ["Si", 0.594, 0.2042, 0.9995], ["Si", 0.8934, 0.3039, 0.9986], ["Si", 0.793, 0.6041, 0.0006], ["Si", 0.0915, 0.7042, 0.0005], ["N", 0.0663, 0.818, 0.5222], ["Al", 0.0229, 0.4981, 0.4842], ["Al", 0.8921, 0.8041, 0.9266], ["Al", 0.8485, 0.8405, 0.7852], ["Al", 0.6361, 0.076, 0.7832], ["Al", 0.6863, 0.4111, 0.9293], ["N", 0.9448, 0.1751, 0.8274], ["N", 0.2264, 0.7521, 0.8969], ["Al", 0.4002, 0.23, 0.788], ["N", 0.699, 0.7123, 0.6623], ["N", 0.5954, 0.224, 0.6], ["Al", 0.0905, 0.2067, 0.924], ["N", 0.4514, 0.28, 0.6894], ["N", 0.3434, 0.4605, 0.9039], ["Al", 0.8021, 0.5968, 0.5534], ["Al", 0.318, 0.7379, 0.6958], ["Al", 0.6493, 0.6625, 0.7177], ["Al", 0.7646, 0.0445, 0.6972], ["N", 0.6868, 0.2489, 0.7654], ["N", 0.7773, 0.2585, 0.6793], ["N", 0.9267, 0.6537, 0.8931], ["N", 0.8008, 0.0086, 0.7559], ["N", 0.8542, 0.9413, 0.4476], ["N", 0.6423, 0.0512, 0.5173], ["Al", 0.9901, 0.0142, 0.854], ["Al", 0.3946, 0.4399, 0.7171], ["N", 0.7344, 0.2644, 0.8982], ["Al", 0.0802, 0.9641, 0.6865], ["N", 0.3381, 0.9515, 0.9693], ["Al", 0.8026, 0.0886, 0.4851], ["Al", 0.5277, 0.7423, 0.7907], ["Al", 0.1367, 0.1895, 0.4811], ["N", 0.2585, 0.7516, 0.4453], ["N", 0.3629, 0.4442, 0.4451], ["Al", 0.7612, 0.6172, 0.8567], ["N", 0.04, 0.85, 0.9689], ["N", 0.963, 0.3589, 0.7517], ["Al", 0.0601, 0.7706, 0.5832], ["N", 0.867, 0.1741, 0.5912], ["N", 0.5282, 0.8511, 0.9012], ["N", 0.3886, 0.8066, 0.6391], ["N", 0.8296, 0.9519, 0.8989], ["N", 0.1181, 0.7728, 0.6896], ["N", 0.1839, 0.5376, 0.512], ["N", 0.3368, 0.1306, 0.6133], ["N", 0.7422, 0.7523, 0.9689], ["N", 0.5793, 0.0153, 0.6781], ["N", 0.4458, 0.1608, 0.9063], ["N", 0.661, 0.9051, 0.5942], ["Al", 0.2825, 0.9679, 0.6314], ["Al", 0.9849, 0.5084, 0.9264], ["N", 0.1594, 0.0549, 0.4412], ["Al", 0.6386, 0.4056, 0.7917], ["Al", 0.1888, 0.4855, 0.57], ["N", 0.9784, 0.1335, 0.5108], ["N", 0.3021, 0.2179, 0.5121], ["Al", 0.9004, 0.7868, 0.4887], ["N", 0.3758, 0.4303, 0.5664], ["Al", 0.064, 0.6965, 0.8448], ["Al", 0.3441, 0.4185, 0.5046], ["Al", 0.129, 0.4054, 0.7769], ["N", 0.1814, 0.6399, 0.6018], ["N", 0.7602, 0.2436, 0.447], ["Al", 0.4466, 0.973, 0.7215], ["Al", 0.8857, 0.319, 0.8585], ["Al", 0.4532, 0.5006, 0.8591], ["Al", 0.3844, 0.7849, 0.8675], ["N", 0.8944, 0.9243, 0.6722], ["Al", 0.2796, 0.6045, 0.9299], ["O", 0.5533, 0.8467, 0.4382], ["N", 0.9543, 0.5252, 0.6696], ["Al", 0.0497, 0.1652, 0.6183], ["Al", 0.8118, 0.8413, 0.6254], ["Al", 0.6298, 0.3131, 0.7135], ["Al", 0.9068, 0.5296, 0.7786], ["N", 0.0652, 0.3467, 0.4463], ["N", 0.1042, 0.9664, 0.5993], ["Al", 0.3582, 0.7049, 0.5915], ["N", 0.5439, 0.3578, 0.9708], ["N", 0.2774, 0.3191, 0.7538], ["Al", 0.872, 0.1968, 0.775], ["Al", 0.6792, 0.9081, 0.8628], ["N", 0.8935, 0.6999, 0.5959], ["Al", 0.7553, 0.2933, 0.6222], ["N", 0.4391, 0.6559, 0.9706], ["N", 0.136, 0.5563, 0.9691], ["N", 0.9393, 0.1531, 0.9688], ["N", 0.9591, 0.6464, 0.4473], ["N", 0.4194, 0.6594, 0.8286], ["Al", 0.4872, 0.007, 0.9311], ["Al", 0.5685, 0.8553, 0.6454], ["Al", 0.2484, 0.7286, 0.5051], ["N", 0.6611, 0.5322, 0.4435], ["Al", 0.4885, 0.1627, 0.4992], ["N", 0.8389, 0.4586, 0.9693], ["Al", 0.5734, 0.2082, 0.8659], ["N", 0.8322, 0.6848, 0.7471], ["Al", 0.945, 0.284, 0.5496], ["N", 0.6443, 0.0526, 0.9695], ["N", 0.0171, 0.3541, 0.9006], ["N", 0.4955, 0.3432, 0.8281], ["N", 0.698, 0.7697, 0.8222], ["N", 0.6307, 0.0608, 0.8393], ["N", 0.272, 0.0054, 0.6936], ["Al", 0.6006, 0.8425, 0.5375], ["Al", 0.1327, 0.5968, 0.6606], ["Al", 0.2922, 0.2465, 0.5722], ["N", 0.8725, 0.4401, 0.5173], ["N", 0.1178, 0.0464, 0.8984], ["N", 0.0755, 0.554, 0.8069], ["Al", 0.2615, 0.2016, 0.7004], ["N", 0.6287, 0.558, 0.8974], ["N", 0.2371, 0.2541, 0.9692], ["Al", 0.7907, 0.1094, 0.9269], ["N", 0.0787, 0.1984, 0.6758], ["Al", 0.1832, 0.907, 0.9272], ["N", 0.7906, 0.4659, 0.8233], ["Al", 0.3845, 0.3081, 0.9311], ["Al", 0.5862, 0.7016, 0.9314], ["Al", 0.6919, 0.0825, 0.5757], ["Al", 0.8089, 0.5796, 0.6353], ["Al", 0.5574, 0.3862, 0.5731], ["N", 0.4096, 0.7681, 0.5386], ["Al", 0.9323, 0.731, 0.6991], ["N", 0.1086, 0.3123, 0.5793], ["Al", 0.9516, 0.3411, 0.6937], ["Al", 0.7145, 0.4022, 0.4833], ["N", 0.4634, 0.1423, 0.4415], ["N", 0.29, 0.5545, 0.6885], ["N", 0.5784, 0.4925, 0.7383], ["O", 0.5677, 0.3425, 0.5125], ["Al", 0.4916, 0.1637, 0.6453], ["N", 0.9962, 0.8552, 0.8227], ["N", 0.7456, 0.7344, 0.5167], ["N", 0.4868, 0.7793, 0.7333], ["N", 0.4508, 0.0623, 0.771], ["Al", 0.0612, 0.9942, 0.5427], ["N", 0.7175, 0.4734, 0.5945]]}, "definitions": "The barrier for holes is the channel's valence edge less the insulator's, and that for electrons is the insulator's conduction edge less the channel's. By our own rule, the glass's valence edge passes over one filled level for every 20 anions, which in oxides usually puts it 0.2 to 0.7 eV under the highest, and with nitrogen can put it further. Its conduction edge passes over up to as many empty levels that are spread over fewer than ten atoms.", "run_times": ["r²SCAN and HSE06 on the channel's crystal in our DFT code (8 atoms): 9 s on 16 vCPUs (AMD EPYC).", "melt, quench and vibrations of the glass with PET-MAD, 6 runs (142 atoms): 3,089 to 3,964 s each on 4 vCPUs (AMD EPYC).", "r²SCAN relaxation of the glass in our DFT code, 6 runs (142 atoms): 77 to 174 s each on 16 vCPUs (AMD EPYC, Intel Xeon).", "levels of the glass in our DFT code, once with HSE06 and twice with dielectric-dependent PBE0, 6 runs (142 atoms): 147 to 551 s each on 16 vCPUs (AMD EPYC, Intel Xeon).", "melt and quench of the insulator on the channel with PET-MAD, 10 runs (268 atoms): 891 to 1,949 s each on 16 vCPUs (AMD EPYC, Intel Xeon).", "r²SCAN relaxation of the stack in our DFT code, 10 runs (268 atoms): 69 to 208 s each on 16 vCPUs (AMD EPYC, Intel Xeon)."]}